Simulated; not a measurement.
{"formula": "Ti4InC", "space_group": "Cmcm", "property": "electric field gradients and quadrupole couplings", "method": {"name": "r²SCAN", "program": "dft", "known_error": "In our tests on 74 crystals, none a known magnet or with a U, 83 quadrupole couplings lay typically 10% from the measured ones, but small ones can be far off, and in four salts with nearly degenerate d orbitals Fe's Mössbauer splittings were mostly 1.6 to 3 times too large."}, "notes": ["The gradients are for atoms at rest. Vzz is the tensor's principal value of largest size. A coupling is the size of eQVzz/h, for the isotope's tabulated quadrupole moment Q (Stone, IAEA, INDC(NDS)-0833, 2021). A site's number counts its element's sites in the structure's order.", "Spin–orbit coupling is left out, which can move the gradients at and beside In. In our tests it moved some heavy elements' by next to nothing, and Bi's in Bi₂Se₃ by over half.", "The gradients are those of the magnetic state, whose order, uneven filling of the orbitals or slight distortion can give a site a gradient or an asymmetry that the structure's symmetry forbids. Where it makes a site's atoms differ, the largest is given. An NQR line leaves out the hyperfine field of that order, which would split it.", "The remaining notes are on the crystal's structure and ground state.", "r²SCAN can give a metal moments that are too large, or that the real one lacks, and can choose the wrong order."], "caution": "Some of these results are doubtful; see the notes after them.", "structure": {"cell": {"a": 4.373, "b": 14.56, "c": 5.946}, "sites": [["Ti", "4a", 0, 0, 0], ["Ti", "4c", 0, 0.3947, 0.25], ["Ti", "8f", 0, 0.2006, 0.5029], ["In", "4c", 0, 0.6077, 0.25], ["C", "4c", 0, 0.9002, 0.25]], "relaxed_in": "r²SCAN", "starting_structure": "a calculated one from the Alexandria database"}, "values": {"sites": {"Ti1": {"Vzz_1e21_V_per_m2": -13.6, "asymmetry": 0.05, "isotope": "49Ti", "quadrupole_coupling_size_MHz": 81.5, "highest_NQR_line_MHz": 17.5}, "Ti2": {"Vzz_1e21_V_per_m2": -8.06, "asymmetry": 0.1, "isotope": "49Ti", "quadrupole_coupling_size_MHz": 48.2, "highest_NQR_line_MHz": 10.3}, "Ti3": {"Vzz_1e21_V_per_m2": -7.32, "asymmetry": 0.41, "isotope": "49Ti", "quadrupole_coupling_size_MHz": 43.7, "highest_NQR_line_MHz": 9.2}, "In": {"Vzz_1e21_V_per_m2": -2.96, "asymmetry": 0.1, "Vzz_axis": "along c (towards a neighbouring Ti)", "isotope": "115In", "quadrupole_coupling_size_MHz": 55.3, "highest_NQR_line_MHz": 9.21}, "C": {"Vzz_1e21_V_per_m2": 0.65, "asymmetry": 0.06}}}, "ground_state": {"method": "r²SCAN", "program": "dft", "energy_above_hull_meV_per_atom": 77, "magnetic_order": "antiferromagnetic"}, "notes_on_the_results": {"notes": ["By Löwdin's projections, In's p orbital along the axis of Vzz holds 0.97 electrons, and the two across it 0.97 each on average. These counts move charge from anions to cations, so they compare only between sites with like neighbours, and to about 0.03 electron. In our tests an imbalance of under 0.2 electron followed the gradient poorly.", "At Ti1, Ti2, Ti3 and C, a coarser mesh of k-points may change the gradient by up to a quarter, or by 0.04 × 10²¹ V/m² where it is small."]}, "run_times": {"this_property": ["r²SCAN single point with electric field gradients, 2 runs (12 atoms, spin-polarised): 59 s (480 k-points) and 2.5 min (1,050 k-points) on 16 vCPUs.", "r²SCAN single point (12 atoms, 480 k-points, spin-polarised): 62 s on 16 vCPUs (Intel Xeon).", "Together these used 72 vCPU-minutes."]}}